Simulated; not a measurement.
{"molecule": "CCl3O", "what": "The cross section and rate for the ionisation of trichloromethoxy radical by electrons, with its polarisability, in the gas", "formula": "CCl3O", "smiles": "ClC(Cl)(Cl)[O]", "about": "Each species is calculated as one molecule in vacuum, in its lowest form found. Molecules are chosen to fill series, and some have never been made.", "series": ["The ions of the oxyl radicals EX3O of carbon and silicon, in the gas"], "method": {"structure": "The lowest form found of the neutral, a doublet, from starts that the learned potential OrbMol-v2 proposed. It was relaxed in ωB97X-D3(BJ), in PySCF.", "cross_section": "The binary-encounter-Bethe (BEB) model of Kim and Rudd (Phys. Rev. A 50, 3954), a formula with no fitted constant, on the binding and kinetic energies of Hartree–Fock orbitals from PySCF 2.15.1. Those are in def2-TZVP. The level with the largest share (38%) of the orbital that ωB97X-D3(BJ)'s ion lacks is moved to ωB97M-V's vertical ionisation energy, as is any that lies above that, and the others keep Hartree–Fock's energies, which are often too deep. The rates depend strongly on those levels, so they're rougher than the peak. It's the total over all the ions that a collision gives, but leaves out excitation followed by autoionisation. Orbitals of like energies are listed together. Atoms beyond Ne have that basis uncontracted, and SBKJC core potentials, after Huo and Kim (Chem. Phys. Lett. 319, 576). Ionisation from those cores is left out.", "on_G₀W₀'s_levels": "The same sum, on ωB97X-D3(BJ)'s orbitals in that basis, with their binding energies from PySCF's G₀W₀ (density-fitted, by analytic continuation), and with no level moved. Each estimates a band of the photoelectron spectrum, without spin–orbit coupling, though beyond about 20 eV a real band often breaks up into satellites. Levels that DFT puts deeper than 40 eV only keep DFT's energies, and are marked so. A level's make-up is Löwdin's, in the free atoms' orbitals. Each spin has levels of its own, which only roughly stand for the ion's multiplets.", "dipole_and_polarisability": "ωB97M-V without its VV10 term, in PySCF, with all electrons in x2c-TZVPPall and diffuse functions. The polarisability is the electronic part alone, from the dipole in small static fields."}, "checks_against_measurements": ["On 13 measured peak cross sections of main-group molecules (etchants, CO2 and halides of Si, Ga, Ge and Sn), BEB on Hartree–Fock's levels is off by a mean of 1.54 Å² (20.6%), and it misses the limits that were set beforehand (20% in values, 50% in their differences, and 85% of those with the right sign). Its mean signed error is -9.8%, and its largest is 3.71 Å². Its differences between related molecules are 38% off, and 10 of the 11 that are clearly not zero have the right sign. On those 13, BEB on G₀W₀'s levels is off by 22.7%, and misses the limits too. On 7 more (alcohols, oxides of nitrogen and C2H2), which are too few to judge, the two are off by 12.5% and 20.6%, or 16.1% and 19.5% with a rough value for SiMe4.", "The rates, and the cross sections away from the peak, aren't checked.", "On 240 measured photoelectron bands up to 20 eV, of 50 small closed-shell molecules with no metal (matched in order), G₀W₀ is off by a mean of 0.24 eV (1.6%) and at most 1.0 eV, which passes the limit of 3% that was set beforehand. On 58 measured first bands of closed shells, many with heavy atoms, G₀W₀ is off by a mean of 0.15 eV (1.3%) and at most 0.5 eV, which passes the limit of 3% that was set beforehand. Radicals' aren't checked.", "On 16 measured polarisabilities (of hydrides, halides, three metallocenes and OsO4), ωB97M-V is off by a mean of 0.31 Å³ (3.6%), which passes the limit of 6% that was set beforehand, as do its trends. It had no case like this one, so this counts as unchecked."], "vertical_ionisation_energy_eV": {"ωB97M-V": 11.46, "PBE0-D3(BJ)": 11.18, "r²SCAN-D4": 10.9, "B2GP-PLYP-D3(BJ)": 11.52, "CCSD(T)": 11.53}, "Hartree–Fock_orbitals_[binding_eV,kinetic_eV,electrons]": [[12.5, 26.5, 2], [12.9, 28.1, 2, "moved to the ionisation energy"], [13.0, 26.1, 2], [13.5, 35.3, 1], [13.8, 28.7, 3], [14.1, 23.9, 1], [14.1, 26.8, 1], [14.8, 38.6, 1], [15.3, 43.4, 1], [16.4, 36.8, 1], [17.8, 26.8, 1], [18.8, 47.7, 1], [19.1, 37.2, 1], [19.4, 43.8, 2], [21.1, 54.2, 1], [22.6, 45.8, 1], [23.3, 48.8, 1], [30.7, 16.6, 4], [32.4, 31.2, 1], [33.2, 26.0, 1], [38.4, 59.3, 1], [41.5, 72.2, 1], [312.9, 436.4, 2], [562.6, 794.5, 2]], "BEB_cross_section_Å²": {"12 eV": 0.0547, "15 eV": 0.948, "20 eV": 3.38, "30 eV": 7.11, "50 eV": 10.5, "70 eV": 11.3, "100 eV": 11.2, "200 eV": 8.99, "500 eV": 5.31, "1000 eV": 3.23}, "its_peak": {"eV": 79, "Å²": 11.4}, "BEB_rate_coefficient_for_Maxwellian_electrons_m³_per_s": {"kT = 2 eV": {"value": 1.3e-16, "with_the_methods'_highest_and_lowest_ionisation_energies": [1.2e-16, 1.5e-16]}, "kT = 3 eV": {"value": 1.4e-15, "with_the_methods'_highest_and_lowest_ionisation_energies": [1.4e-15, 1.5e-15]}, "kT = 5 eV": {"value": 1.2e-14, "with_the_methods'_highest_and_lowest_ionisation_energies": [1.1e-14, 1.2e-14]}, "kT = 10 eV": {"value": 6.9e-14, "with_the_methods'_highest_and_lowest_ionisation_energies": [6.9e-14, 7.1e-14]}}, "on_G₀W₀'s_levels": {"G₀W₀_levels_[binding_eV,kinetic_eV,electrons,make-up]": [[11.8, 33.7, 2, "85% Cl 3p"], [11.9, 27.2, 1, "99% Cl 3p"], [12.1, 33.2, 1, "87% Cl 3p"], [12.4, 27.5, 2, "97% Cl 3p"], [12.6, 37.5, 1, "71% Cl 3p, 27% O 2p"], [12.9, 34.2, 1, "84% Cl 3p"], [12.9, 39.2, 1, "69% Cl 3p, 28% O 2p"], [13.0, 28.5, 1, "90% Cl 3p"], [13.3, 24.6, 1, "93% Cl 3p"], [13.4, 29.7, 2, "86% Cl 3p"], [13.7, 35.8, 1, "70% Cl 3p, 29% O 2p"], [14.7, 42.3, 1, "54% Cl 3p, 39% O 2p"], [17.0, 49.9, 1, "42% O 2p, 23% Cl 3p"], [17.2, 32.0, 2, "44% Cl 3p, 26% C 2p"], [17.5, 34.3, 1, "38% Cl 3p, 25% C 2p"], [17.5, 51.2, 1, "44% O 2p, 22% Cl 3p"], [18.0, 39.8, 1, "34% O 2p, 32% Cl 3p"], [20.4, 43.8, 2, "30% Cl 3s, 26% Cl 3p"], [26.2, 16.7, 4, "78% Cl 3s"], [28.0, 31.3, 2, "55% Cl 3s"], [33.2, 59.9, 1, "46% O 2s, 26% C 2s"], [34.5, 67.1, 1, "56% O 2s, 21% C 2s"], [286.4, 436.0, 2, "100% C 1s", "DFT's"], [525.7, 793.8, 2, "100% O 1s", "DFT's"]], "BEB_cross_section_Å²": {"12 eV": 0.0196, "15 eV": 1.29, "20 eV": 4.07, "30 eV": 8.24, "50 eV": 11.9, "70 eV": 12.8, "100 eV": 12.5, "200 eV": 9.96, "500 eV": 5.85, "1000 eV": 3.54}, "its_peak": {"eV": 76, "Å²": 12.8}, "BEB_rate_coefficient_for_Maxwellian_electrons_m³_per_s": {"kT = 2 eV": 1.6e-16, "kT = 3 eV": 1.8e-15, "kT = 5 eV": 1.4e-14, "kT = 10 eV": 8.1e-14}, "agreement": "Its first level, at 11.81 eV, is 3% above ωB97M-V's vertical ionisation energy. Its peak is 12% above that on Hartree–Fock's levels, and its rate at kT = 3 eV is 24% above theirs."}, "in_ωB97M-V": {"dipole_moment_D": 0.79, "mean_polarisability_Å³": 9.38}, "atoms_in_ωB97X-D3(BJ)_Å": "Cl 0.000 0.000 0.000; C -1.478 0.840 0.489; Cl -2.875 0.013 -0.216; Cl -1.430 2.550 -0.037; O -1.575 1.021 1.796", "run_times": ["ωB97X-D3(BJ) relaxations of a neutral species, with its vibrations, and its single points in four functionals and with spin–orbit coupling, and its ions at that structure, its Hartree–Fock orbitals and its dipole in small fields, in PySCF (5 atoms): 517 s on 4 vCPUs (AMD EPYC).", "ωB97X-D3(BJ) single points of a neutral and its cation, with the neutral's Hartree–Fock orbitals and G0W0 levels, in PySCF (5 atoms): 80 s on 4 vCPUs (AMD EPYC)."]}